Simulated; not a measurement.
{"formula": "MgAu2Zn4", "space_group": "R-3m", "property": "electric field gradients and quadrupole couplings", "method": {"name": "r²SCAN", "program": "dft", "known_error": "These runs use's own PAW data, which differ from the ground state's."}, "notes": ["The gradients are for atoms at rest. Vzz is the tensor's principal value of largest size. A coupling is the size of eQVzz/h, for the isotope's tabulated quadrupole moment Q (Stone, IAEA, INDC(NDS)-0833, 2021). A site's number counts its element's sites in the structure's order.", "Spin–orbit coupling is left out, which can move the gradients at and beside Au. In our tests it moved some heavy elements' by next to nothing, and Bi's in Bi₂Se₃ by over half."], "caution": "Some of these results are doubtful; see the notes after them.", "values": {"sites": {"Mg": {"Vzz_1e21_V_per_m2": -0.25, "asymmetry": 0.0, "isotope": "25Mg", "quadrupole_coupling_size_MHz": 1.18, "highest_NQR_line_MHz": 0.355}, "Au": {"Vzz_1e21_V_per_m2": 9.47, "asymmetry": 0.0, "Vzz_axis": "along c (towards a neighbouring Zn)", "isotope": "197Au", "quadrupole_coupling_size_MHz": 125, "highest_NQR_line_MHz": 62.6}, "Zn1": {"Vzz_1e21_V_per_m2": -2.24, "asymmetry": 0.0, "isotope": "67Zn", "quadrupole_coupling_size_MHz": 6.62, "highest_NQR_line_MHz": 1.99}, "Zn2": {"Vzz_1e21_V_per_m2": 6.46, "asymmetry": 0.0, "isotope": "67Zn", "quadrupole_coupling_size_MHz": 19.1, "highest_NQR_line_MHz": 5.72}}}, "structure": {"cell": {"a": 4.414, "c": 20.626}, "sites": [["Mg", "3a", 0, 0, 0], ["Au", "6c", 0, 0, 0.2572], ["Zn", "6c", 0, 0, 0.1324], ["Zn", "6c", 0, 0, 0.3977]], "relaxed_in": "r²SCAN", "starting_structure": "a calculated one from the Alexandria database"}, "ground_state": {"method": "r²SCAN", "program": "dft", "energy_above_hull_meV_per_atom": 29, "magnetic_order": "none"}, "notes_on_the_results": {"notes": ["By Löwdin's projections in the DFT code, Au's d orbitals hold 9.77 electrons, and dxy + dx²−y² − (dxz + dyz)/2 − dz² is −0.01, with z along the axis of Vzz. These counts move charge from anions to cations, so they compare only between sites with like neighbours, and to about 0.03 electron. A positive imbalance makes Vzz more positive, but uneven p orbitals, which aren't counted, often outweigh it.", "The gradient at Au is less sure than the known error says. Those of linear gold(I) were 11 to 38% too small, and those of square-planar gold(III) up to 1.9 mm/s off, most of all where the measured one is near zero.", "At Mg, Zn1 and Zn2, a coarser mesh of k-points may change the gradient by up to a quarter, or by 0.04 × 10²¹ V/m² where it is small."]}, "run_times": {"this_property": ["r²SCAN single point with electric field gradients (7 atoms, 4,000 k-points): 1.8 min on 4 vCPUs (Intel Xeon).", "r²SCAN single point with electric field gradients on a coarser k-mesh as a check (7 atoms, 1,936 k-points): 38 s on 4 vCPUs (Intel Xeon).", "r²SCAN single point (7 atoms, 864 k-points): 19 s on 4 vCPUs (AMD EPYC).", "Together these used 11 vCPU-minutes."]}}